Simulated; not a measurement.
{"formula": "C13H12FNO4", "space_group": "P-1", "property": "electric field gradients and quadrupole couplings", "method": {"name": "r²SCAN+rVV10", "program": "dft", "known_error": "In our tests on 74 crystals, 83 quadrupole couplings of various elements lay typically 10% from the measured ones, and within 25% four times in five, though small ones can be far off."}, "notes": ["The gradients are for atoms at rest. Vzz is the tensor's principal value of largest size. A coupling is the size of eQVzz/h, for the isotope's tabulated quadrupole moment Q (Stone, IAEA, INDC(NDS)-0833, 2021). A site's number counts its element's sites in the structure's order.", "Our tests had no ²H, and no ¹⁴N in a molecule. Where water or a CH₃, NH₃ or NH₄ group turns, a measured coupling is an average, and can be far smaller.", "The remaining notes are on the crystal's structure and ground state.", "In a crystal of molecules, the gap in r²SCAN+rVV10 was typically 35 to 45% narrower than by G₀W₀ in our tests."], "caution": "Some of these results are doubtful; see the notes after them.", "values": {"sites": {"C1": {"Vzz_1e21_V_per_m2": -4.77, "asymmetry": 0.81}, "C2": {"Vzz_1e21_V_per_m2": -2.97, "asymmetry": 0.05}, "C3": {"Vzz_1e21_V_per_m2": 1.92, "asymmetry": 0.34}, "C4": {"Vzz_1e21_V_per_m2": 1.01, "asymmetry": 0.6}, "C5": {"Vzz_1e21_V_per_m2": 1.73, "asymmetry": 0.38}, "C6": {"Vzz_1e21_V_per_m2": -3.4, "asymmetry": 0.69}, "C7": {"Vzz_1e21_V_per_m2": 0.99, "asymmetry": 0.08}, "C8": {"Vzz_1e21_V_per_m2": -3.43, "asymmetry": 0.73}, "C9": {"Vzz_1e21_V_per_m2": -4.51, "asymmetry": 0.79}, "C10": {"Vzz_1e21_V_per_m2": 3.26, "asymmetry": 0.13}, "C11": {"Vzz_1e21_V_per_m2": 3.95, "asymmetry": 0.74}, "C12": {"Vzz_1e21_V_per_m2": -0.77, "asymmetry": 0.48}, "C13": {"Vzz_1e21_V_per_m2": 1.95, "asymmetry": 0.31}, "H1": {"Vzz_1e21_V_per_m2": 2.75, "asymmetry": 0.07, "isotope": "2H", "quadrupole_coupling_size_MHz": 0.19, "highest_NQR_line_MHz": 0.146}, "H2": {"Vzz_1e21_V_per_m2": 2.97, "asymmetry": 0.1, "isotope": "2H", "quadrupole_coupling_size_MHz": 0.205, "highest_NQR_line_MHz": 0.159}, "H3": {"Vzz_1e21_V_per_m2": 2.83, "asymmetry": 0.03, "isotope": "2H", "quadrupole_coupling_size_MHz": 0.196, "highest_NQR_line_MHz": 0.148}, "H4": {"Vzz_1e21_V_per_m2": 2.74, "asymmetry": 0.04, "isotope": "2H", "quadrupole_coupling_size_MHz": 0.189, "highest_NQR_line_MHz": 0.144}, "H5": {"Vzz_1e21_V_per_m2": 2.8, "asymmetry": 0.04, "isotope": "2H", "quadrupole_coupling_size_MHz": 0.194, "highest_NQR_line_MHz": 0.147}, "H6": {"Vzz_1e21_V_per_m2": 2.82, "asymmetry": 0.07, "isotope": "2H", "quadrupole_coupling_size_MHz": 0.195, "highest_NQR_line_MHz": 0.15}, "H7": {"Vzz_1e21_V_per_m2": 2.78, "asymmetry": 0.04, "isotope": "2H", "quadrupole_coupling_size_MHz": 0.192, "highest_NQR_line_MHz": 0.146}, "H8": {"Vzz_1e21_V_per_m2": 2.78, "asymmetry": 0.04, "isotope": "2H", "quadrupole_coupling_size_MHz": 0.192, "highest_NQR_line_MHz": 0.146}, "H9": {"Vzz_1e21_V_per_m2": 3.02, "asymmetry": 0.15, "isotope": "2H", "quadrupole_coupling_size_MHz": 0.209, "highest_NQR_line_MHz": 0.165}, "H10": {"Vzz_1e21_V_per_m2": 2.81, "asymmetry": 0.04, "isotope": "2H", "quadrupole_coupling_size_MHz": 0.194, "highest_NQR_line_MHz": 0.148}, "H11": {"Vzz_1e21_V_per_m2": 2.77, "asymmetry": 0.06, "isotope": "2H", "quadrupole_coupling_size_MHz": 0.191, "highest_NQR_line_MHz": 0.146}, "H12": {"Vzz_1e21_V_per_m2": 2.95, "asymmetry": 0.07, "isotope": "2H", "quadrupole_coupling_size_MHz": 0.204, "highest_NQR_line_MHz": 0.156}, "O1": {"Vzz_1e21_V_per_m2": 15.6, "asymmetry": 0.73, "isotope": "17O", "quadrupole_coupling_size_MHz": 9.65, "highest_NQR_line_MHz": 2.67}, "O2": {"Vzz_1e21_V_per_m2": 15.6, "asymmetry": 0.58, "isotope": "17O", "quadrupole_coupling_size_MHz": 9.67, "highest_NQR_line_MHz": 2.74}, "O3": {"Vzz_1e21_V_per_m2": -13.7, "asymmetry": 0.2, "isotope": "17O", "quadrupole_coupling_size_MHz": 8.48, "highest_NQR_line_MHz": 2.52}, "O4": {"Vzz_1e21_V_per_m2": -13.9, "asymmetry": 0.23, "isotope": "17O", "quadrupole_coupling_size_MHz": 8.63, "highest_NQR_line_MHz": 2.56}, "N": {"Vzz_1e21_V_per_m2": -4.93, "asymmetry": 0.58, "Vzz_axis": "at 89° to the line to its nearest atom, an H", "isotope": "14N", "quadrupole_coupling_size_MHz": 2.44, "highest_NQR_line_MHz": 2.18}, "F": {"Vzz_1e21_V_per_m2": 27.4, "asymmetry": 0.18}}}, "structure": {"cell": {"a": 6.223, "b": 9.251, "c": 10.634, "alpha": 87.98, "beta": 79.11, "gamma": 72.24}, "sites": [["C", "2i", 0.0273, 0.1377, 0.1766], ["C", "2i", 0.0267, 0.6133, 0.3209], ["C", "2i", 0.0821, 0.3154, 0.5605], ["C", "2i", 0.0714, 0.9866, 0.7691], ["C", "2i", 0.0935, 0.3693, 0.7797], ["C", "2i", 0.2608, 0.6566, 0.7035], ["C", "2i", 0.2848, 0.0858, 0.1402], ["C", "2i", 0.2771, 0.7176, 0.9289], ["C", "2i", 0.3104, 0.2306, 0.546], ["C", "2i", 0.3235, 0.2837, 0.7603], ["C", "2i", 0.3847, 0.4433, 0.2077], ["C", "2i", 0.3882, 0.6454, 0.805], ["C", "2i", 0.4363, 0.2136, 0.6423], ["H", "2i", -0.0097, 0.3269, 0.482], ["H", "2i", 0.0113, 0.4207, 0.8732], ["H", "2i", 0.0082, 0.0268, 0.6813], ["H", "2i", 0.0176, 0.0809, 0.8381], ["H", "2i", 0.2584, 0.9455, 0.7459], ["H", "2i", 0.3054, 0.4476, 0.125], ["H", "2i", 0.3384, -0.0159, 0.0792], ["H", "2i", 0.3445, 0.1744, 0.0888], ["H", "2i", 0.335, 0.5216, 0.3876], ["H", "2i", 0.359, 0.0591, 0.2262], ["H", "2i", 0.417, 0.2727, 0.8381], ["H", "2i", 0.3838, 0.8521, 0.3753], ["O", "2i", 0.0348, 0.7401, 0.7305], ["O", "2i", 0.0562, 0.8069, 0.939], ["O", "2i", 0.3371, 0.5925, 0.5991], ["O", "2i", 0.3621, 0.7009, 0.0249], ["N", "2i", 0.2579, 0.5245, 0.3101], ["F", "2i", 0.4147, 0.1612, 0.4311]], "relaxed_in": "r²SCAN+rVV10", "starting_structure": "a measured one from the Crystallography Open Database"}, "ground_state": {"method": "r²SCAN+rVV10", "program": "dft", "energy_above_hull_meV_per_atom": 234, "magnetic_order": "none"}, "notes_on_the_results": {"notes": ["By Löwdin's projections, N's p orbital along the axis of Vzz holds 1.49 electrons, and the two across it 1.25 each on average. These counts move charge from anions to cations, so they compare only between sites with like neighbours, and to about 0.03 electron. In our tests such counts followed large changes of a gradient, but not always those of about 10%.", "Where the asymmetry is near 1, Vzz's sign and axis say little."]}, "run_times": {"this_property": ["r²SCAN+rVV10 single point with electric field gradients (62 atoms, 72 k-points): 31 s on 16 vCPUs (Intel Xeon).", "r²SCAN+rVV10 single point (62 atoms, 72 k-points): 29 s on 16 vCPUs (AMD EPYC).", "Together these used 16 vCPU-minutes."]}}